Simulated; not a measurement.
{"defect": "interstitial H", "place": "2.0 Å into the amorphous HfO₂ from interface 3, the second interface of SiO₂ with HfO₂", "stack": "HfO₂/SiO₂ on Si(001)", "series": ["interstitial H in a stack of HfO₂/SiO₂ on Si(001), by its depth at interface 3, the second interface of SiO₂ with HfO₂"], "model": "The clean cell has 289 atoms and is 10.9 × 10.9 Å in the plane. It repeats 16 Å of Si, 6 Å of amorphous SiO₂, 10 Å of amorphous HfO₂ and 6 Å of amorphous SiO₂, with no vacuum. The cell is a periodic stack of 16 Å of Si(001), at its own r²SCAN lattice in the plane, and 10 Å of amorphous HfO₂, of about 9.5 g/cm³, with 6 Å of amorphous SiO₂ between them on each side. The channel's two faces have 24 Si–O and 4 Si–H bonds, and 2 Si–Si between their own atoms. The film has just enough oxygen to close every shell. The learned potentials NEP89 and PET-MAD melted the film and cooled it over about 160 ps, with restraints that kept the faces' chosen bonds, the layers and a small dipole, and kept it from crystallising. It was chosen from several such quenches for a clean gap and a weak field in the channel, in r²SCAN. r²SCAN made and undid 24 defects in it, to let it settle, and relaxed its atoms and its period. A real interface has many local structures, and this is only one model.", "method": "Plane-wave PAW DFT in our DFT code, with waves that fade out about a cutoff of 510 eV and end at 561, the one k-point (¼, ¼, ¼) and 0.01 eV of Gaussian smearing. The meta-GGA r²SCAN and the screened hybrid HSE06 each relaxed all the atoms, at a fixed lattice. The learned potential PET-MAD, which knows no charge, relaxed 74 starts near this site and proposed 29 forms. Rough neutral single points, and then the relaxed states' orbitals, suggested which charges could be stable with the Fermi level between about -1.6 and 2.3 eV on HSE06's scale below. No charge past ±4 was tried, nor past ±2 in a cell that differs from the clean one only by an O atom or an added H. r²SCAN relaxed the likeliest forms, and some that were built by rule, with the charge +1, 0 or −1. In each charge that it held, it also relaxed any new form among the lowest two that another learned potential found from those forms and 32 or more distortions. That search had two rounds, whose starts and forms are counted together, repeats included. The second had more and other distortions, and handed up to twice as many forms to r²SCAN. HSE06 relaxed the lowest of them and further starts, with the charge +1 or −1. Each charge's lowest state was then solved again, in every functional, with a free spin and a search for lower electronic states. A charge counts only if it stays at the defect. Its periodic images are removed by this study's own solution of Komsa and Pasquarello's model, with a Gaussian charge and a fitted dipole between layers of calculated permittivity, lined up at the far atoms. As a check, HSE06 relaxed each state again in a cell of twice the area, without that search. A layer's band edges are calculated apart, in the same functional on a k-mesh, and lined up by the potential at its inner atoms. They are the bulk material's, and lack a thin layer's confinement, though a monolayer's are those of the lone sheet. A crystal's have r²SCAN's shift from spin–orbit coupling, which nothing else has, and a glass's lie in the tails of its bands. No energy has vibrations or temperature.", "known_errors": "Against 10 measured levels of dangling bonds at Si and SiC under SiO₂, HSE06 was 0.58 eV off on average (28% of the gap). That failed our check, as it did no better between like cases than predicting no change. On Si its +1/0 levels were on average 0.31 eV too low (28%), and its 0/−1 levels 0.13 eV too high (12%). On SiC those of a C adatom over a second-layer C, which may not be the measured centre, were 2.01 eV too high (62%). Against 46 measured levels of main-group defects in bulk crystals, placed in the middle of such stacks' channels, HSE06 gave a value for 43, and was 0.13 eV off on average (7% of the gap). That missed our marks, but beat predicting no change between like cases. Against 24 measured levels of transition metals placed likewise, HSE06 was 0.18 eV off on average (13% of the gap). That passed our check. Against 9 measured levels in insulators, which are less surely assigned, HSE06 gave a value for 7, and was 0.54 eV off on average (8% of the insulator's calculated gap), mostly too low. That missed our marks, but beat predicting no change between like cases. Against 36 measured valence offsets at insulators, HSE06 was 0.73 eV off on average (36% of their size), mostly too low. That missed our marks, but beat predicting no change between like cases. HSE06's isotropic hyperfine couplings were a median of 22% from 9 measured ones. That missed our marks, but beat predicting no change between like cases. This stack's HSE06 barrier for holes from Si into amorphous SiO₂, as a mean over its interfaces, is 0.61 eV (14%) under the median of 4 laboratories' measurements. This stack's HSE06 barrier for holes from amorphous HfO₂ into amorphous SiO₂, as a mean over its interfaces, is 0.54 eV (53%) under the median of 2 laboratories' measurements. This stack's HSE06 barrier for electrons from the valence edge of Si into amorphous SiO₂, as a mean over its interfaces, is 0.63 eV (15%) under the median of 2 laboratories' measurements. A 4×4 k-mesh moved r²SCAN's formation energies of seven defects by up to 0.03 eV (about 1%) in a stack on Si that is 12 Å wide, and a Si vacancy's by 0.18 eV (about 5%) in one of 11 Å. The search for forms had one round unless the method says two, and it can miss a lower one, above all in a glass. After one round, a harder search put some charge over 0.1 eV lower in r²SCAN in 18 of 70 random defects, by 0.55 eV on average (19% of those formation energies) and up to 1.3. After two, a third round did so in 8 of 50 others, by 0.47 eV on average (23% of those formation energies) and up to 1.0. A state with fewer than two unpaired electrons had our DFT code's light search for lower electronic states, and its standard one lowered none of 180 such states. In 139 defects, VASP's r²SCAN levels on the same structures differed by 0.02 eV on average (0.8% of the first layer's HSE06 gap).", "notes": ["The defect may have further levels in its own layer's wider gap, since a charge whose orbital lies in the bands of Si can't be kept on it here.", "In charge −1 it lies 3.3 Å into the amorphous HfO₂ from interface 3, the second interface of SiO₂ with HfO₂.", "In the cell of twice the area, the stack rearranged far from the defect in charge −1, so that gives no check."], "conventions": "Edges, levels and orbitals count from each functional's own valence edge of Si, where that layer comes nearest to the defect. A formation energy has the Fermi level there, and exchanges atoms with H₂ molecules. Atoms keep their numbers in the clean stack. The near atoms' places count from the defect's centre, with z across the layers. Each is at its periodic image nearest that, so a bond may cross the cell's edge. An IAO charge is an atom's charge in our DFT code's intrinsic atomic orbitals. A distortion includes any shift of whole layers against each other, which so small a cell can exaggerate.", "band_edges_eV": {"HSE06": {"Si": {"valence": 0.0, "conduction": 1.13}, "amorphous HfO₂": {"valence": -3.22, "conduction": 2.33}, "amorphous SiO₂": {"valence": -3.86, "conduction": 3.62}}, "HISS": {"Si": {"valence": 0.0, "conduction": 1.41}, "amorphous HfO₂": {"valence": -3.64, "conduction": 2.72}, "amorphous SiO₂": {"valence": -4.38, "conduction": 4.17}}, "TASK": {"Si": {"valence": 0.0, "conduction": 1.0}, "amorphous HfO₂": {"valence": -2.97, "conduction": 2.35}, "amorphous SiO₂": {"valence": -3.63, "conduction": 4.87}}, "r²SCAN": {"Si": {"valence": 0.0, "conduction": 0.76}, "amorphous HfO₂": {"valence": -2.71, "conduction": 1.73}, "amorphous SiO₂": {"valence": -3.27, "conduction": 3.09}}, "G₀W₀ from HSE06, in the bulk crystal, on HSE06's scale, with no like correction to the defect's levels": {"known_error": "G₀W₀'s edges aren't shown to be better than the hybrids'. It has no vertex terms or vibrations, its gap of Si is 1.41 eV, or 26% over the 1.12 measured at room temperature, and a start from r²SCAN made seven crystals' gaps 6 to 15% narrower.", "Si": {"valence": -0.55, "conduction": 0.86}}}, "lowest held charges as the Fermi level rises through the gap of Si": {"HSE06": ["+1", "−1"], "HISS": ["+1", "−1"], "TASK": ["−1"], "r²SCAN": ["+1", "−1"]}, "charge_transition_levels": [{"charges": "+1/−1", "eV": {"HSE06": 0.42, "HISS": 0.59, "TASK": -0.02, "r²SCAN": 0.08}, "against Si": {"in the gap": ["HSE06", "HISS", "r²SCAN"], "under the valence edge": ["TASK"]}, "in_HSE06": {"both_charges_can_be_the_lowest": true, "note": "The two charges differ in their bonds, so the distortion and any relaxation energy include that rebonding, which may have a barrier.", "from the edges of Si, eV": {"over_valence": 0.42, "under_conduction": 0.71}, "from the edges of amorphous HfO₂, eV": {"over_valence": 3.64, "under_conduction": 1.91}, "from the edges of amorphous SiO₂, eV": {"over_valence": 4.28, "under_conduction": 3.2}}}], "charge_states": [{"charge": "+1", "formation_energy_eV": {"HSE06": -0.06, "HISS": -0.24, "r²SCAN": 0.27}, "in_HSE06": {"net_spin_moment_mu_B": 0, "atoms": [{"atom": "H290", "bonds_angstrom": {"O248": 0.998}, "iao_charge": 0.36}], "new_bonds_angstrom": {"O248–H290": 1.0}, "largest_move_of_a_host_atom_angstrom": {"within 5 Å": 0.34, "beyond": 0.1}, "included_correction_for_periodic_images_eV": -0.12, "near_atoms_angstrom": {"H290": [0.0, 0.0, 0.0], "O248": [-0.83, 0.54, -0.08], "O226": [1.38, -0.95, 0.15], "O124": [0.72, 0.76, -2.14], "O184": [1.13, 1.04, 2.11], "O186": [-0.9, -0.37, 2.43], "Hf287": [-0.41, 2.34, -1.25], "Hf150": [-2.24, -0.41, -1.45], "Hf136": [2.13, -0.72, -1.72], "Hf278": [1.29, -1.0, 2.32], "Hf170": [-0.97, 1.7, 2.08], "Si222": [-1.56, -1.71, 1.82], "O191": [-0.18, -2.53, 1.55], "O178": [-2.58, -1.57, 0.58], "O207": [-0.45, 3.09, 0.68], "O167": [0.96, -2.4, -1.88], "Hf202": [1.04, -3.2, -0.01]}}, "change of HSE06's formation energy in a cell of twice the area, eV": 0.03, "higher_forms_without_the_electronic_search": {"r²SCAN": [{"eV_higher": 0.46, "net_spin_moment_mu_B": 0, "new_bonds_angstrom": {"O124–Hf150": 2.46, "Hf126–O267": 2.63, "Hf136–O248": 2.21, "Hf170–O261": 2.31, "Hf204–O248": 2.47, "O248–H290": 0.98}, "broken_bonds_angstrom": {"Hf123–O261": 4.27, "Hf150–O248": 4.37, "Hf170–O248": 4.01, "O261–Hf268": 4.47}}, {"eV_higher": 0.91, "net_spin_moment_mu_B": 0, "new_bonds_angstrom": {"O124–H290": 1.01, "Hf287–H290": 2.24}}, {"eV_higher": 0.96, "net_spin_moment_mu_B": 0, "new_bonds_angstrom": {"O124–Hf150": 2.42, "O124–H290": 0.97, "Hf126–O267": 2.55, "O162–Hf287": 2.27, "Hf204–O227": 2.16, "O240–Hf287": 2.2}, "broken_bonds_angstrom": {"O124–Hf287": 4.01, "O212–Hf287": 3.95, "O227–Hf287": 5.3}}]}}, {"charge": "−1", "formation_energy_eV": {"HSE06": 0.78, "HISS": 0.94, "r²SCAN": 0.42}, "in_HSE06": {"net_spin_moment_mu_B": 0, "atoms": [{"atom": "H290", "bonds_angstrom": {"Hf136": 1.979, "Hf204": 2.072}, "bond_angles_degrees": [115.0], "iao_charge": -0.35}, {"atom": "Hf136", "bonds_angstrom": {"H290": 1.979, "O226": 1.993, "O124": 2.069, "O238": 2.079, "O288": 2.099, "O167": 2.117}, "iao_charge": 1.48, "iao_charge_in_the_clean_stack": 1.57}, {"atom": "O165", "bonds_angstrom": {"Hf148": 2.017, "Hf168": 2.189, "Hf274": 2.206}, "bond_angles_degrees": [109.6, 111.4, 115.0], "iao_charge": -0.79, "iao_charge_in_the_clean_stack": -0.81}], "new_bonds_angstrom": {"O124–Hf150": 2.67, "Hf136–H290": 1.98, "O165–Hf274": 2.21, "Hf204–H290": 2.07}, "broken_bonds_angstrom": {"Hf136–O165": 3.26}, "largest_move_of_a_host_atom_angstrom": {"within 5 Å": 0.77, "beyond": 0.34}, "localised_orbitals": [{"eV": -2.78, "spin": "both", "filling": 1.0, "share_on_the_near_atoms": 0.79, "largest_shares": {"H290": 0.4, "O219": 0.09, "O124": 0.08}}], "included_correction_for_periodic_images_eV": -0.17, "near_atoms_angstrom": {"O248": [-1.08, 0.76, -0.05], "O226": [1.65, -1.04, 0.21], "O124": [0.29, 0.58, -2.25], "O184": [1.12, 1.04, 2.11], "Hf150": [-2.11, -0.32, -1.51], "Hf136": [1.99, -0.44, -1.66], "O186": [-0.92, -0.38, 2.44], "Hf287": [-0.48, 2.36, -1.21], "Hf170": [-1.03, 1.67, 1.94], "Hf278": [1.25, -0.98, 2.27], "O191": [-0.18, -2.48, 1.46], "Si222": [-1.56, -1.7, 1.79], "H290": [2.36, 1.48, -1.33], "O178": [-2.61, -1.56, 0.59], "O167": [1.07, -2.33, -1.87], "O207": [-0.41, 3.18, 0.71], "Hf202": [1.14, -3.18, -0.01], "O288": [4.03, -0.13, -1.3], "O238": [2.45, -0.07, -3.65], "Hf204": [4.32, 1.92, -0.84], "O165": [3.84, -3.07, -2.19], "Hf168": [5.25, -1.4, -2.38], "Hf148": [4.42, -4.54, -0.93], "Hf274": [3.35, -3.93, -4.16]}}, "higher_forms_without_the_electronic_search": {"r²SCAN": [{"eV_higher": 0.07, "net_spin_moment_mu_B": 0, "new_bonds_angstrom": {"O124–Hf150": 2.41, "Hf136–H290": 1.95, "O165–Hf274": 2.21, "Hf287–H290": 2.14}, "broken_bonds_angstrom": {"Hf136–O165": 3.3}}, {"eV_higher": 1.1, "net_spin_moment_mu_B": 0, "new_bonds_angstrom": {"Hf150–H290": 2.08, "Si222–H290": 1.67}, "broken_bonds_angstrom": {"Hf150–O261": 2.88}}]}}], "charges_tried_and_not_held": {"r²SCAN": {"0": "a hole lay in the stack's own filled states, wholly or in part"}}, "agreement_of_the_functionals": {"formation_energies_of_one_sign": "1 of 2"}, "run_times": ["r²SCAN relaxation in our DFT code, 25 runs (289 to 290 atoms): 156 to 3,355 s each on 16 vCPUs (AMD EPYC, AMD EPYC 9755, Intel Xeon, Intel Xeon 6975P-C).", "search of the defect's forms with the learned potential PET-MAD, 2 runs (290 atoms): 397 to 410 s each on 16 vCPUs (AMD EPYC, Intel Xeon).", "r²SCAN single point with a search for lower states in our DFT code, 3 runs (289 to 290 atoms): 184 to 377 s each on 32 vCPUs (AMD EPYC).", "r²SCAN rough single points on the proposed forms in our DFT code, 8 runs (290 atoms): 95 to 353 s each on 16 vCPUs (AMD EPYC, Intel Xeon, Intel Xeon 6975P-C).", "relaxations with a learned potential, and not DFT, 4 runs (290 atoms): 8 to 14 s each on one shared H100.", "HSE06 relaxation in our DFT code, 3 runs (289 to 290 atoms): 481 to 1,543 s each on 32 vCPUs (AMD EPYC, AMD EPYC 9755, Intel Xeon).", "HSE06 single point with a search for lower states in our DFT code, 3 runs (289 to 290 atoms): 72 to 75 s each on one H100.", "HISS single point with a search for lower states in our DFT code, 2 runs (290 atoms): 96 to 124 s each on one H100.", "HISS single point with a search for lower states in our DFT code (289 atoms): 100 s on one H200.", "TASK single point with a search for lower states in our DFT code, 3 runs (289 to 290 atoms): 215 to 376 s each on 32 vCPUs (AMD EPYC).", "HSE06 relaxation in our DFT code (578 atoms): 81 s on one H200.", "HSE06 relaxation in our DFT code, 2 runs (579 atoms): 79 to 120 s each on one H100."]}